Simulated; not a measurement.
{"material": "AuSn with Fe on 3 of 10 Au sites and Al on 3 of 10 Sn sites", "family": "alloyed compounds of solder joints and wire bonds", "design": {"compound": "AuSn", "pad_additive": "Fe", "pad_percent": 30, "solder_additive": "Al", "solder_percent": 30}, "formula": "Au7Fe3Sn7Al3", "started_from": "a measured structure of the plain compound (Zeitschrift für Physikalische Chemie, Abteilung B: Chemie der Elementarprozesse, Aufbau der Materie 14, 91, 1931; Crystallography Open Database 1510301)", "space_group_of_that_start": "P6_3/mmc", "method": "r²SCAN, at 0 K, with the cell and atoms relaxed and without spin–orbit coupling", "check_against_measurements": {"summary": "For plain compounds the change of volume passed its check against diffraction, where differences between two missed by 1.6 percentage points (root mean square, 106 crystals), or 2.1 for those of Fe and Co (19). So did an additive's effect on it in alloys without Fe or Co, missing by 0.8 in 10 series. The heat was compared with calorimetry on 52 crystals, and on 11 additions, whose effects it missed by 3.7 kJ for each mole of atoms, against a bar of 2.5, and the energy above rivals is unchecked.", "properties": {"change of volume": {"bar": "missed, with an error in an additive's effect of 1.01 percentage points in alloys with Fe or Co, the only ones that missed, against a bar of 1 and 1.7 for predicting no change", "least_change_taken_as_resolved": "2.2 percentage points"}, "heat of reaction": {"bar": "missed, with an error in a change of 11 kJ for each mole of atoms, against a bar of 8 and 27 for predicting no change", "least_change_taken_as_resolved": "11.1 kJ/mol of atoms"}}}, "warnings": "The compound is in the lowest of the ordered structures that were tried, which isn't always the one that is known, and it may form only when hot or under pressure. Most measured compounds of Cu, Ni, Fe and Co give out more heat than is calculated, so a positive heat needn't mean that one doesn't form. The rivals are the elements and a list of binary compounds, calculated in the same way, with no solid solutions or ternary compounds. Phonons aren't tested.", "volume_change_on_forming_from_the_solid_elements_percent": 1.41, "heat_of_formation_kJ_per_mole_of_atoms": -11.99, "energy_above_its_rivals_kJ_per_mole_of_atoms": 9.66, "rivals_lowest_mixture_by_shares_of_the_atoms": {"Fe": 0.15, "AuAl2": 0.225, "AuSn": 0.4, "AuSn2": 0.225}, "largest_move_of_an_atom_on_relaxing_angstrom": 0.63, "largest_strain_of_the_cells_shape_percent": 1.0, "passes_the_test_of_stability": false, "test_of_stability": "On relaxing, no atom moves by over 0.6 Å and the cell's shape strains by at most 12%. The crystal also lies at most 5 kJ for each mole of atoms above its rivals, or, if the compound without additives already lies above its own rivals, at most 5 kJ more than that.", "volume_cubic_angstrom_per_atom": 20.219, "density_g_per_cm3": 10.095, "structure_before_relaxing": {"cell_angstrom": [[6.6987, 0.0, 0.0], [-0.0, 7.1514, 0.0], [-0.3365, -3.5757, 8.1283]], "symbols": ["Au", "Au", "Al", "Al", "Au", "Au", "Sn", "Sn", "Au", "Fe", "Al", "Sn", "Au", "Fe", "Sn", "Sn", "Au", "Fe", "Sn", "Sn"], "fractional_positions": [[0.8, 0.4, 0.8], [0.5, 0.5, -0.0], [0.45, 0.18333, 0.7], [0.15, 0.61667, 0.9], [0.6, 0.8, 0.6], [0.3, 0.9, 0.8], [0.25, 0.58333, 0.5], [0.95, 0.01667, 0.7], [0.0, 0.0, 0.0], [0.7, 0.1, 0.2], [0.65, 0.78333, 0.9], [0.35, 0.21667, 0.1], [0.4, 0.2, 0.4], [0.1, 0.3, 0.6], [0.05, 0.98333, 0.3], [0.75, 0.41667, 0.5], [0.2, 0.6, 0.2], [0.9, 0.7, 0.4], [0.85, 0.38333, 0.1], [0.55, 0.81667, 0.3]]}, "structure_after_relaxing": {"cell_angstrom": [[6.7757, 0.0006, -0.0511], [0.0004, 7.2737, 0.0283], [-0.4024, -3.6045, 8.1939]], "symbols": ["Au", "Au", "Al", "Al", "Au", "Au", "Sn", "Sn", "Au", "Fe", "Al", "Sn", "Au", "Fe", "Sn", "Sn", "Au", "Fe", "Sn", "Sn"], "fractional_positions": [[0.8067, 0.40919, 0.80065], [0.44245, 0.48597, -0.0618], [0.46377, 0.15747, 0.6882], [0.11397, 0.63796, 0.91279], [0.60916, 0.80274, 0.59676], [0.32319, 0.88676, 0.81868], [0.23517, 0.58077, 0.5087], [0.96952, 0.01305, 0.68804], [-0.01651, -0.0066, -5e-05], [0.69745, 0.10258, 0.19619], [0.65879, 0.78072, 0.90938], [0.35611, 0.22445, 0.10521], [0.41049, 0.19458, 0.41326], [0.13303, 0.3163, 0.63447], [0.03623, 1.00241, 0.32514], [0.77901, 0.40937, 0.49346], [0.1935, 0.61078, 0.20178], [0.89579, 0.69622, 0.39537], [0.82499, 0.38998, 0.10338], [0.56718, 0.80532, 0.27043]]}, "additives_sites": "One ordered arrangement, the lowest that the learned potential PET-MAD found on relaxing candidates. It also gave the starting volume.", "moments_from_a_parallel_start_bohr_magnetons": [0.02, 0.01, -0.02, -0.02, 0.03, 0.0, -0.03, -0.03, 0.03, 2.63, -0.01, -0.01, 0.02, 2.72, -0.03, -0.03, 0.03, 2.63, -0.02, -0.02], "run_times": ["search of arrangements with the learned potential PET-MAD (20 atoms): 169 s on 16 vCPUs (AMD EPYC).", "r²SCAN relaxation of the cell, 2 runs (20 atoms): 2,333 to 2,936 s each on 16 vCPUs (AMD EPYC).", "r²SCAN relaxation of the cell, 2 runs (20 atoms): 1,792 to 2,176 s each on 60 vCPUs (AMD EPYC)."]}